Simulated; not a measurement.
{"formula": "K2Mo2O7", "space_group": "P-1", "property": "relaxed structure and formation energy", "method": {"name": "r²SCAN", "program": "dft", "known_error": "On oxides and halides in our tests, it missed measured formation enthalpies by 0.07 eV per atom and volumes by 1% on average. Its competing phases and elements may have used one too. Put on one zero, their energies agreed within 0.13 meV per atom in nine of ten, but about one magnetic run in fifty ended in another state."}, "notes": ["A learned potential took the relaxation's first steps, and DFT finished it. No distortion of lower symmetry was looked for, except any that an order of spins or orbitals brings, so the crystal may be unstable against one.", "The hull is built from a list of measured and predicted phases of these elements, in the same method. Most of those were relaxed by a learned potential and then loosely by DFT, which in a few left the potential's cell as it was.", "In our tests the cohesive energies of 22 transition metals missed by 0.4 eV per atom on average, and a compound carries its elements' errors in proportion.", "A label such as K1 counts that element's sites, in the structure's order.", "The formation energy is relative to bcc K, bcc Mo and O₂ molecules.", "In a wide-gap oxide of Ti, V, Nb, Ta, Mo or W, the gap in r²SCAN is typically 0 to 15% below the measured edge of absorption, by our tests."], "caution": "Some of these results are doubtful; see the notes after them.", "structure": {"cell": {"a": 6.979, "b": 7.244, "c": 7.56, "alpha": 82.08, "beta": 68.34, "gamma": 85.66}, "sites": [["K", "2i", 0.1943, 0.3374, 0.3445], ["K", "2i", 0.2612, 0.8805, 0.0641], ["Mo", "2i", 0.2531, 0.4121, 0.8074], ["Mo", "2i", 0.3269, 0.8497, 0.5535], ["O", "2i", 0.0109, 0.5901, 0.1492], ["O", "2i", 0.1183, 0.9608, 0.7107], ["O", "2i", 0.2136, 0.708, 0.4531], ["O", "2i", 0.3232, 0.2703, 0.9814], ["O", "2i", 0.3511, 0.6494, 0.7665], ["O", "2i", 0.3789, 0.3142, 0.593], ["O", "2i", 0.4431, 0.0312, 0.3579]], "relaxed_in": "r²SCAN", "before_relaxation": {"source": "a measured one from the Crystallography Open Database", "space_group": "P-1", "cell": {"a": 6.95, "b": 7.24, "c": 7.51, "alpha": 82.5, "beta": 68, "gamma": 88}, "sites": [["K", "2i", 0.191, 0.3342, 0.3467], ["K", "2i", 0.2627, 0.8816, 0.0627], ["Mo", "2i", 0.255, 0.4122, 0.8045], ["Mo", "2i", 0.328, 0.8496, 0.5528], ["O", "2i", 0.0159, 0.5869, 0.1488], ["O", "2i", 0.1211, 0.9584, 0.7163], ["O", "2i", 0.211, 0.7072, 0.4487], ["O", "2i", 0.3221, 0.2749, 0.9817], ["O", "2i", 0.3384, 0.6463, 0.7686], ["O", "2i", 0.3829, 0.3165, 0.5852], ["O", "2i", 0.4449, 0.0365, 0.355]]}}, "values": {"formation_energy_eV_per_atom": -2.25, "energy_above_hull_meV_per_atom": 0, "cohesive_energy_eV_per_atom": 5.24, "band_gap_eV": 3.81, "gap_is_direct": true, "least_direct_gap_eV": 3.81, "density_g_per_cm3": 3.61, "volume_Å3_per_atom": 15.99, "magnetic_order": "none", "dimensions_of_bonding": 3, "is_polar": false, "nearest_neighbours_Å": {"Mo–O": 1.73, "K–O": 2.62}, "neighbours": {"K1": "8 O (7 at 2.62 to 2.97 and 1 at 3.35 Å) [1 more O at 3.53 Å]", "K2": "9 O at 2.69 to 3.27 Å", "Mo1": "4 O (3 at 1.75 and 1 at 1.84 Å) [MoO₄ tetrahedron, angles 106 to 113°]", "Mo2": "6 O (3 at 1.73 to 1.82 and 3 at 2.06 to 2.27 Å) [MoO₆ octahedron, uneven bonds, angles 76 to 104°]", "O1": "1 Mo at 1.75 Å and 2 K at 2.69 and 2.73 Å", "O2": "1 Mo at 1.73 Å and 3 K (1 at 2.83, 1 at 3.15 and 1 at 3.35 Å)", "O3 and O4": "1 Mo at 1.74 to 1.75 Å and 3 K at 2.66 to 2.94 Å", "O5": "2 Mo at 1.84 and 2.06 Å (124° apart) and 2 K at 2.84 and 2.97 Å", "O6": "2 Mo at 1.75 and 2.27 Å (140° apart) and 1 K at 2.62 Å", "O7": "2 Mo at 1.82 and 2.22 Å (103° apart) and 3 K (1 at 2.73, 1 at 3.10 and 1 at 3.27 Å)"}, "shortest_distances_of_other_pairs_Å": {"Mo–Mo": 3.18, "K–K": 3.62, "K–Mo": 3.75}, "lowest_mixture_of_other_formulas": [{"formula": "K2Mo3O10", "space_group": "C2/c", "share_of_atoms": 0.682, "formation_energy_eV_per_atom": -2.205, "structure_is_from": "the Materials Project"}, {"formula": "K2MoO4", "space_group": "C2/m", "share_of_atoms": 0.318, "formation_energy_eV_per_atom": -2.282, "structure_is_from": "the Materials Project"}], "energy_above_that_mixture_meV_per_atom": -20}, "measured": ["Measured at an unlisted temperature: a = 6.950 Å, b = 7.240 Å, c = 7.510 Å, α = 82.50°, β = 68.00° and γ = 88.00° (Kristallografiya 16, 742, 1971; COD 1530332). The relaxed volume is 1.3% larger. In the measured cell, the relaxed fractional coordinates put every atom within 0.09 Å of its measured place.", "Measured: volume 15.79 Å³/atom (diffraction)."], "notes_on_the_results": {"notes": ["Through its 4 O, Mo1 shares corners with 2 Mo (Mo–O–Mo 124 to 140°). Through its 6 O, Mo2 shares an edge with 1 Mo, and corners with 2 Mo (Mo–O–Mo 124 to 140°). That count leaves out K.", "Another structure of this formula, one built by analogy with a form of K₂W₂O₇, in space group P2_1/c, lies 20 meV per atom above the crystal.", "Not all of this formula's structures in our list were calculated, and another may lie nearer to the crystal in energy than the one that is 20 meV per atom higher.", "The relaxed crystal is itself among the listed phases, one from the Materials Project, and the Materials Project or the COD lists a sample in its space group.", "No moments survive from a start with parallel spins.", "The band gap is direct, at a point near k = (0.43, −0.36, 0.48). The valence bands are as high at the zone-boundary point k = (0.5, 0.5, 0.5), to within 0.01 eV. The conduction bands are as low at a point near k = (0.52, 0.32, 0.39), to within 0.01 eV. Here k is in the reciprocal axes of the conventional cell."]}, "run_times": {"relaxation_and_ground_state": ["The learned potential PET-MAD, first guess at the structure, which DFT may not use (22 atoms): 13 s on 4 vCPUs (Intel Xeon).", "r²SCAN single point (22 atoms, 36 k-points, spin-polarised): 18 s on 4 vCPUs (AMD EPYC 9R45).", "r²SCAN single point (22 atoms, 120 k-points): 11 s on 16 vCPUs (AMD EPYC).", "r²SCAN relaxation (22 atoms, 36 k-points, 7 steps): 85 s on 4 vCPUs (AMD EPYC 7R43).", "r²SCAN single point with band energies (22 atoms, 36 k-points, bands at 126 k-points): 3 s on one H100 GPU.", "r²SCAN single point with band energies, 2 runs (22 atoms, 36 k-points): 16 s (bands at 30 k-points) and 26 s (bands at 37 k-points) on 4 vCPUs (AMD EPYC).", "Together these used 13 vCPU-minutes and 3 s of an H100."]}}